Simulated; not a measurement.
{"formula": "HgIn2S4", "space_group": "Fd-3m", "property": "dielectric response", "method": {"name": "r²SCAN perturbation theory, at 0 K", "program": "dft", "known_error": "In our tests against measurements, in r²SCAN, electronic permittivities of main-group and closed-shell compounds were typically 4% too high (65 crystals), and static ones under 20 were 4% off (85, mostly measured at room temperature)."}, "notes": ["In our tests on crystals that have gaps under 1.5 eV and no Pb or Bi, the electronic permittivity was up to 40% off.", "The indices and the reflectance, at normal incidence, hold well below the gap and above the vibrations, and the polarisability is by Clausius and Mossotti's relation.", "Tensors have x along a and y in the plane of a and b, and a Born tensor is that of the atom at its site's listed position, with a row for each direction of the field.", "The listed frequencies are harmonic, at Γ and transverse, with each degenerate set given once. Stability away from Γ wasn't calculated.", "The values leave out spin–orbit coupling."], "caution": "Some of these results are doubtful; see the notes after them.", "structure": {"origin_choice": 2, "cell": {"a": 10.943}, "sites": [["Hg", "8a", 0.125, 0.125, 0.125], ["In", "16d", 0.5, 0.5, 0.5], ["S", "32e", 0.2601, 0.2601, 0.2601]], "relaxed_in": "r²SCAN", "starting_structure": "a measured one from the Crystallography Open Database"}, "values": {"static_permittivity": 18.0, "electronic_permittivity": 7.7, "ionic_permittivity": 10.3, "refractive_index": 2.77, "principal_refractive_indices": [2.774, 2.774, 2.774], "birefringence": 0.0, "reflectance_below_the_gap": 0.221, "electronic_polarisability_Å3_per_formula_unit": 27.0, "static_permittivity_tensor": [[18.0, 0, 0], [0, 18.0, 0], [0, 0, 18.0]], "electronic_permittivity_tensor": [[7.7, 0, 0], [0, 7.7, 0], [0, 0, 7.7]], "born_charges_e": [{"site": "Hg", "mean": 3.0}, {"site": "In", "mean": 3.59, "tensor": [[3.59, 0.26, 0.26], [0.26, 3.59, 0.26], [0.26, 0.26, 3.59]]}, {"site": "S", "mean": -2.54, "tensor": [[-2.54, -0.37, -0.37], [-0.37, -2.54, -0.37], [-0.37, -0.37, -2.54]]}], "infrared_active_frequencies_cm-1": [46, 154, 209, 286], "permittivity_that_each_adds": [2.95, 0.76, 5.97, 0.61], "other_optical_frequencies_cm-1": [53, 60, 80, 175, 186, 187, 222, 226, 274, 295, 350, 351], "highest_polar_longitudinal_frequency_cm-1": 316}, "ground_state": {"method": "r²SCAN", "program": "dft", "energy_above_hull_meV_per_atom": 0, "magnetic_order": "none"}, "notes_on_the_results": {"notes": ["The k-mesh may be coarse for the vibrations. It wasn't refined further, since a small error in their forces would change the static permittivity by under 4%.", "The least direct gap is only 1.20 eV in r²SCAN, whose gaps are usually too narrow, so the electronic permittivity and the figures that grow with it may be too large. In our tests r²SCAN's ε∞ was 7% above measurement in GaAs, but 29% in Cu₂O, whose band edge has d states.", "Of the 10.3 that the ions add to the mean permittivity, 5.97 comes from the vibration at 209 cm⁻¹ (kinetic energy 65% S and 35% In) and 2.95 from that at 46 cm⁻¹ (49% Hg, 36% In and 15% S). The polar vibrations' mean frequency, weighted by what each adds and taken over inverse squares, is 81 cm⁻¹.", "The lowest optical vibration's kinetic energy is 49% Hg, 36% In and 15% S, and the highest one's 100% S.", "The structure's symmetry forbids piezoelectricity.", "The remaining notes are on the crystal's structure and ground state.", "Learned potentials relaxed some other structures of this formula and put them higher, and DFT didn't calculate them, so one may still be lower.", "Without spin–orbit coupling, a narrow gap in r²SCAN of a compound of Sb, Te, Hg or Tl can be too wide as well as too narrow."]}, "run_times": {"this_property": ["r²SCAN DFPT Γ-point phonons, permittivity and Born charges with their ground state (14 atoms, 4×4×4 k-mesh, 6×6×6 k-mesh for the density and further k-points of its own for the field's response): 62 s on 16 vCPUs (AMD EPYC)."]}}